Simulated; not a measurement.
{"formula": "Na5Nd4Si4O16F", "space_group": "I-4", "property": "point defect", "of": {"defect": "Nd vacancy"}, "method": {"name": "HSE06 supercell at one k-point, with the atoms held where r²SCAN left them after a search in PBEsol, and corrected for its size", "program": "VASP 6.6.1, with our DFT code for the band gap and the permittivities, and pydefect 0.10.1 for the correction", "known_error": "This sort of defect wasn't checked systematically, but donors' levels deeper than 0.1 eV were 0.3 eV from measured ones on average, and anion vacancies' 0.5 eV; it binds localised holes less deeply than our study in r²SCAN, by up to 2 eV in the widest gaps."}, "notes": ["Charges from +3 to −3 were calculated, in a supercell of 90 atoms whose images lie 11.8 Å apart. There, at one mean-value k-point, away from Γ, VASP relaxed 73 defect structures with PBEsol, and then, with r²SCAN, the best at each charge that the defect held. A relaxation stops, often at its first step in the second functional, once it is predicted to gain under 4 meV more in the first or 8 meV in the second, and that gain is counted. One that runs out of steps may have up to 50 meV left. The size correction (after Kumagai and Oba) uses a static permittivity of 10.3 to 16.3 by axis.", "The remaining notes are on the crystal's structure and ground state.", "Nd is calculated as trivalent, with its 4f electrons held in the core, so their moment and levels are left out. Its PAW file is pslibrary's, regenerated with an added f projector that was set by agreement with VASP.", "The gap in r²SCAN is usually too narrow, but the 4f levels that are left out, above all Pr's and Tb's, can really lie inside a wide gap, and make the real one narrower still."], "caution": "Some of these results are doubtful; see the notes after them.", "structure": {"cell": {"a": 11.922, "c": 5.483}, "sites": [["Na", "2a", 0, 0, 0], ["Na", "8g", 0.0887, 0.3944, 0.4849], ["Nd", "8g", 0.1171, 0.8159, 0.4788], ["Si", "8g", 0.1016, 0.2476, 0.9905], ["O", "8g", 0.0362, 0.2155, 0.7396], ["O", "8g", 0.0464, 0.184, 0.2231], ["O", "8g", 0.106, 0.3835, 0.0293], ["O", "8g", 0.2021, 0.7697, 0.0532], ["F", "2b", 0, 0, 0.5]], "relaxed_in": "r²SCAN", "starting_structure": "a calculated one from the Materials Project"}, "values": {"host_band_gap_eV": 6.32, "stable_charges": [0, -1, -3], "further_charges_may_be_stable": true, "transition_levels": [{"charges": "0/-1", "above_valence_band_eV": 1.11, "below_conduction_band_eV": 5.21}, {"charges": "-1/-3", "above_valence_band_eV": 2.04, "below_conduction_band_eV": 4.29}]}, "ground_state": {"method": "r²SCAN", "program": "our DFT code", "energy_above_hull_meV_per_atom": 0, "magnetic_order_without_4f_moments": "none"}, "notes_on_the_results": {"notes": ["VASP then ran HSE06 on five of the defect's structures and on the perfect cell, with the atoms held. Those are the states that were stable in r²SCAN or might become so, and the hybrid hasn't tested any other charge. The valence-band top is the perfect cell's highest level, moved by r²SCAN's step from its k-point to the true top, and the gap of 6.3 eV is HSE06's by our DFT code. The 4f electrons of Nd are held in the core, so any band edge, level or trapping that they would bring is left out.", "As the Fermi level rises through the gap, the defect's charge goes from 0 to −1, then −3. (0/−1) lies 1.11 eV above the valence-band top and 5.21 eV below the conduction-band bottom. (−1/−3) lies 2.04 eV above the valence-band top and 4.29 eV below the conduction-band bottom. It takes more than one electron at once (negative U), and there the charge −2 lies 0.24 eV higher. No positive state was found to be stable in the gap (though the crossing (+1/0) lies only 0.48 eV inside the valence band).", "Counting from the valence-band top, the study from r²SCAN's energies, in the same gap, has (0/−1) at 1.15 eV; (−1/−2) unsettled at 1.30 eV; (−2/−3) at 2.61 eV. That study's energy at a charge of −2 isn't plain r²SCAN's, whose self-interaction tends to spread a carrier. The trapped hole's energy is taken from its orbital, as calculated in the same structure without that carrier.", "At a charge of −3, its 7 nearest O (at first 2.35 to 2.60 Å away) move by 0.1 to 0.3 Å outwards, and its nearest F (at first 2.60 Å away) moves about 0.15 Å outwards. At a charge of −1, one O atom nearby moves 1.1 Å, and then has 1 O at 1.52 Å and 1 Si at 1.79 Å, while 2 other O atoms move 0.5 Å. At a charge of 0, with one unpaired electron and 95% of the atoms' spin on two O, one Na atom nearby moves 3.3 Å, into the empty site, and then has 5 O at 2.32 to 2.60 Å and 1 F at 2.40 Å, and two O have formed a bond of 1.35 Å.", "At a charge of +1, HSE06 leaves a force of 1.6 eV/Å, net of any in the perfect cell, on an atom of a localised state that misses being stable by 0.48 eV, so that state might gain up to some tenths of an eV by relaxing. With self-interaction taken out, the study in r²SCAN traps a hole 2.61 eV from the valence-band top, at a charge of −2. Methods can differ by half an eV or more on such a carrier, even on one structure.", "At a charge of +3, +1 and −1 at least one starting structure didn't settle, or rearranged the whole cell, and is left out. At a charge of −1 or above, the vacancy's holes can bond the anions around it in many ways. So further starting structures brought those anions together, or moved one towards the empty site. The most promising new structures, if any, were also relaxed in r²SCAN, and count where it finds them clearly lower. A still lower one isn't ruled out. At a charge of +2, r²SCAN's own state would be stable. It is left out, since this method can't put a further hole's energy on the same footing as the trapped first one's, so the defect may well turn positive.", "At a charge of 0 it has in effect become Na on Nd's site beside a vacancy of Na. No barrier to that change was calculated, so a plain vacancy may persist, with other levels. Only the nearest neighbours are listed, so longer bonds may be left out.", "HSE06 often makes so wide a gap too narrow, by a few tenths of an eV or, in the widest, by over 2 eV, so levels may lie further from one edge or both than is given, and one just inside the true gap may be missed."]}, "run_times": {"this_property": ["Our DFT code, r²SCAN single point (30 atoms, 24 k-points): 17 s on 4 vCPUs (AMD EPYC).", "Our DFT code, HSE06 single point with band energies (30 atoms, 24 k-points, bands at 1 k-point): 2.0 min on 16 vCPUs (AMD EPYC).", "Our DFT code, r²SCAN single point with band energies (30 atoms, 81 k-points, bands at 4 k-points): 13 s on 16 vCPUs (AMD EPYC).", "Our DFT code, r²SCAN DFPT Γ-point phonons, permittivity and Born charges with their ground state (30 atoms, 24 k-points): 16 min on 16 vCPUs (AMD EPYC).", "pydefect, finite-size charge corrections, 87 runs: 2 to 4 s each on 4 vCPUs, summing to 3.5 min.", "Its runs, timed or not, include those on the perfect crystal, and the semilocal search for the defect's structures."]}}